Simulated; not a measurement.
{"formula": "La3SbO7", "space_group": "Cmcm", "property": "Seebeck coefficient against doping and temperature", "of": {"carriers": "holes"}, "method": {"name": "Boltzmann equation at a constant relaxation time, on r²SCAN's bands with spin–orbit coupling", "program": "The DFT code and BoltzTraP2 26.3.1", "known_error": "In our only tests with gaps over 1 eV in r²SCAN, on three oxides and TiCoSb, whose gaps reach 2.2 eV, it fell short of all 14 measured coefficients, typically by a third."}, "notes": ["BoltzTraP2 interpolated the bands from 96 k-points that symmetry leaves distinct, and misses further points near the edges by about 1 meV.", "Each mass is that of one parabolic band with as many holes and the same conductivity or Seebeck coefficient.", "The values without an axis are for grains of all orientations side by side.", "While one sign of carrier conducts, the coefficient depends on how the relaxation time changes with energy, and not on its length. The second set of values has scattering in proportion to the density of states, which in doped crystals missed measurements by more, nearly always falling short, and sometimes had the wrong sign.", "The highest power factor is sought among the dopings of 10¹⁷ to 10²¹ per cm³ that give the coefficient the carriers' own sign, and leave the Fermi level within 0.5 eV of the gap.", "Doping only moves the Fermi level in the static crystal's bands, which is crude at 10²¹ per cm³. Phonon drag and polarons are left out, and whether the crystal can be so doped or so heated isn't calculated.", "The remaining notes are on the crystal's structure and ground state.", "A crystal with this formula and space group has been made, but this one began from another, predicted structure, and needn't have the same arrangement of atoms.", "The gap in r²SCAN is typically 20 to 30% too narrow, by our tests."], "caution": "The crystal's structure or ground state is in some doubt; see the notes after the results.", "structure": {"cell": {"a": 7.762, "b": 11.089, "c": 7.835}, "sites": [["La", "4a", 0, 0, 0], ["La", "8g", 0.2357, 0.2648, 0.25], ["Sb", "4b", 0, 0.5, 0], ["O", "4c", 0, 0.1335, 0.25], ["O", "4c", 0, 0.4447, 0.25], ["O", "4c", 0, 0.8717, 0.25], ["O", "16h", 0.1873, 0.3791, 0.5266]], "relaxed_in": "r²SCAN", "starting_structure": "a calculated one from the Alexandria database"}, "values": {"net_doping_per_cm3": [1e+18, 1e+19, 1e+20, 1e+21], "seebeck_coefficient_microvolt_per_K": {"300 K": [633, 435, 241, 77], "600 K": [715, 516, 319, 133], "900 K": [764, 566, 368, 176]}, "seebeck_coefficient_with_scattering_by_density_of_states_microvolt_per_K": {"300 K": [587, 389, 196, 24], "600 K": [662, 464, 266, 74], "900 K": [712, 513, 315, 119]}, "seebeck_coefficient_by_axis_microvolt_per_K": {"a": {"300 K": [630, 432, 238, 72], "600 K": [707, 508, 311, 121], "900 K": [752, 554, 356, 160]}, "b": {"300 K": [658, 460, 264, 99], "600 K": [740, 542, 345, 156], "900 K": [785, 586, 388, 194]}, "c": {"300 K": [625, 427, 232, 69], "600 K": [720, 522, 326, 152], "900 K": [792, 594, 397, 213]}}, "conductivity_over_relaxation_time_1e18_per_ohm_m_s": {"300 K": [0.012, 0.12, 1.2, 9.7], "600 K": [0.0085, 0.085, 0.83, 6.6], "900 K": [0.0055, 0.055, 0.54, 4.5]}, "conductivity_over_relaxation_time_by_axis_1e18_per_ohm_m_s": {"a": {"300 K": [0.026, 0.26, 2.5, 20], "600 K": [0.017, 0.17, 1.7, 13], "900 K": [0.011, 0.11, 1.0, 8.5]}, "b": {"300 K": [0.0053, 0.053, 0.54, 5.5], "600 K": [0.0046, 0.046, 0.45, 4.0], "900 K": [0.0033, 0.033, 0.33, 2.9]}, "c": {"300 K": [0.0052, 0.052, 0.5, 3.6], "600 K": [0.0035, 0.035, 0.34, 2.7], "900 K": [0.0024, 0.024, 0.24, 2.1]}}, "fermi_level_below_the_valence_band_top_eV": {"300 K": [-0.13, -0.07, -0.01, 0.1], "600 K": [-0.32, -0.2, -0.08, 0.06], "900 K": [-0.55, -0.37, -0.19, 0.0]}, "conductivity_mass_in_electron_masses": {"300 K": [2.3, 2.3, 2.4, 2.9], "600 K": [3.3, 3.3, 3.4, 4.3], "900 K": [5.1, 5.2, 5.2, 6.2]}, "seebeck_mass_in_electron_masses": {"300 K": [3.0, 2.9, 2.9, 2.7], "600 K": [2.8, 2.8, 2.8, 2.6], "900 K": [2.7, 2.7, 2.7, 2.6]}, "highest_power_factor_over_relaxation_time_1e10_W_per_m_K2_s": {"300 K": 8.2, "600 K": 13, "900 K": 14}, "doping_at_that_power_factor_per_cm3": {"300 K": 3e+20, "600 K": 5e+20, "900 K": 8e+20}, "seebeck_coefficient_at_that_power_factor_microvolt_per_K": {"300 K": 157, "600 K": 183, "900 K": 191}, "gap_of_these_bands_eV": 3.59}, "ground_state": {"method": "r²SCAN", "program": "dft", "energy_above_hull_meV_per_atom": 5, "magnetic_order": "none"}, "notes_on_the_results": {"notes": ["The bands have a gap of 3.59 eV, against a gap of 3.59 eV without spin–orbit coupling. r²SCAN puts empty f bands too low and filled ones too high, so these results would be unreliable if the narrow f bands of La lay near a band edge, which this calculation doesn't tell.", "Within 0.3 eV of their top, the valence bands have maxima at the zone-boundary point k = (0, 1, 0) (one valley), at the zone-boundary point k = (0, 1, 0.5) (one valley, 0.10 eV lower), at a point near k = (0.32, 0.02, 0.04) (2 valleys, 0.16 eV lower) and at a point near k = (0.43, 0, 0.5) (2 valleys, 0.20 eV lower). Here k is in the reciprocal axes of the conventional cell. Valleys with a barrier of under 15 meV between them count as one.", "The remaining notes are on the crystal's structure and ground state.", "The crystal lies 5 meV per atom above another structure of this formula, one from the Materials Project in space group Cmcm too but with its atoms arranged differently."]}, "run_times": {"this_property": ["r²SCAN+SOC single point with band energies, 3 runs (22 atoms, 36 k-points): from 18 s (bands at 4 k-points) to 79 s (bands at 96 k-points) on 16 vCPUs (Intel Xeon), summing to 2.3 min.", "BoltzTraP2, band interpolation and Boltzmann transport (22 atoms, 19 bands, 96 irreducible k-points): 6 s on 4 vCPUs (AMD EPYC).", "BoltzTraP2, band interpolation and search for valleys (22 atoms, 19 bands, 96 irreducible k-points): 3 s on 4 vCPUs (AMD EPYC).", "Together these used 37 vCPU-minutes."]}}